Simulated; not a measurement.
{"formula": "Na2PaSb2Se6", "space_group": "C2/m", "property": "Bader charges", "method": {"name": "r²SCAN+rVV10, with Bader's analysis of the density", "program": "our DFT code", "known_error": "In our tests on over 100 crystals, our DFT code's and VASP's mean charges of an element differed by 0.01 e in the median, and by about 0.3 e at most, in perchlorates, where our DFT code's match a calculation with all the electrons."}, "notes": ["A Bader charge is not an oxidation state: in a salt it's usually smaller, and in an alloy it also counts how the atoms share the space.", "Our own script averages the atoms' charges, and gives any maximum of the density on a bond between two like atoms of a non-metal or metalloid to those atoms.", "The values leave out spin–orbit coupling.", "The remaining notes are on the crystal's structure and ground state.", "Few compounds of Pa have been made, so a missing competing phase is likelier than usual.", "A partly filled 5f shell has several states in r²SCAN, and a calculation can end in one that is up to 0.1 eV per atom above the lowest, with another gap and another ranking of the magnetic orders.", "r²SCAN puts the filled 5f levels of protactinium too high and the empty ones too low, so the real gap may be much wider than r²SCAN's.", "With spin–orbit coupling a gap in r²SCAN+rVV10 is usually too narrow, so it needn't be nearer the real one than the gap without.", "r²SCAN+rVV10 can choose the wrong magnetic order, or give one to a crystal that really has none."], "caution": "The crystal's structure or ground state is in some doubt; see the notes after the results.", "values": {"mean_charges_e": {"Na": 0.86, "Pa": 2.08, "Sb": 1.08, "Se": -0.99}, "mean_basin_volumes_Å3": {"Na": 9.7, "Pa": 21.6, "Sb": 22.0, "Se": 36.6}}, "structure": {"cell": {"a": 7.174, "b": 12.437, "c": 7.304, "beta": 109.89}, "sites": [["Na", "4g", 0, 0.1682, 0], ["Pa", "2c", 0, 0, 0.5], ["Sb", "4h", 0, 0.3307, 0.5], ["Se", "4i", 0.2482, 0, 0.2668], ["Se", "8j", 0.2452, 0.168, 0.7323]], "relaxed_in": "r²SCAN+rVV10", "starting_structure": "a calculated one from the Alexandria database"}, "ground_state": {"method": "r²SCAN+rVV10", "program": "our DFT code", "energy_above_hull_meV_per_atom": 45, "magnetic_order": "ferromagnetic", "kind_of_order_is_decided_in_this_method": false}, "notes_on_the_results": {"notes": ["The remaining notes are on the crystal's structure and ground state.", "The ground state's moments on protactinium are the spins alone, without the orbital moments that spin–orbit coupling brings. The real moments on protactinium, and their order, may be quite different, or they may vanish.", "The magnetic order is undecided, since the lowest states are too close to rank with confidence.", "The magnetic order is in doubt, since the runs that ranked the orders may have filled the orbitals differently."]}, "run_times": {"this_property": ["Our DFT code, r²SCAN+rVV10 single point with Bader charges (11 atoms, 135 k-points, spin-polarised): 58 s on 16 vCPUs (Intel Xeon)."]}}